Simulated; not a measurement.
{"series": "Permittivity and gap: rutile TiO₂ with 1 Sn for Ti in 8 formula units, as a (hkl) film clamped to the lattice of SnO₂", "what_changes": "the film's plane", "about": "These values are gathered from the members' own records, and the series may have further members that aren't given here. A pair of members is compared in the methods that have both. The methods disagree on it if two put it in opposite orders, each by more than any stated margin, and it's otherwise too close to tell if one is within that margin. Signs are counted likewise. A percentage is null where the mean size is within the margin. Agreement between methods doesn't show that they're right.", "quantities": [{"quantity": "1000 over the static permittivity normal to the film", "methods_and_checks": ["DFT in VASP at 0 K, in small ordered cells, from structures that the learned potential PET-MAD proposed. Each functional has its own relaxations. A ferroelectric cell's permittivity is that of one frozen domain. So a dopant or strain that makes it more polar can lower it here, and yet raise it at room temperature, by bringing the Curie point nearer. No such permittivity has a check against measurements. Of the checks against measurements that bear on such cells, r²SCAN+rVV10 passed 1 and missed 4, as the members' records say. It missed the check of changes with doping and alloying. A doped cell is one arrangement in one shape of cell, either of which can decide the sign of a change. Undoped rutile TiO₂ is much too soft here. Its permittivity in r²SCAN+rVV10 is about 270 along a and 440 along c, against a measured 90 and 167 at room temperature, and 115 and 251 at 4 K (Samara and Peercy). So it probably turns polar too readily with strain or dopants. In PBEsol even the stress-free crystal distorts, by its vibration at (½, ½, ¼), which the real one doesn't."], "members": [{"note": "By formal charges, its ions' shifts give a polarisation in µC/cm² of 6.5 in r²SCAN+rVV10, 7.4 in PBEsol and 5.5 in the LDA. Its own record lists a doubt.", "r²SCAN+rVV10": 8.6, "PBEsol": 9.6, "LDA": 9.4}, {"note": "By formal charges, its ions' shifts give a polarisation in µC/cm² of 25.8 in r²SCAN+rVV10, 28.5 in PBEsol and 29.9 in the LDA. Its own record lists a doubt.", "r²SCAN+rVV10": 13.4, "PBEsol": 5.9, "LDA": 12.6}]}, {"quantity": "1000 over the mean static permittivity", "methods_and_checks": ["DFT in VASP at 0 K, in small ordered cells, from structures that the learned potential PET-MAD proposed. Each functional has its own relaxations. A ferroelectric cell's permittivity is that of one frozen domain. So a dopant or strain that makes it more polar can lower it here, and yet raise it at room temperature, by bringing the Curie point nearer. No such permittivity has a check against measurements. Of the checks against measurements that bear on such cells, r²SCAN+rVV10 passed 1 and missed 4, as the members' records say. It missed the check of changes with doping and alloying. A doped cell is one arrangement in one shape of cell, either of which can decide the sign of a change. Undoped rutile TiO₂ is much too soft here. Its permittivity in r²SCAN+rVV10 is about 270 along a and 440 along c, against a measured 90 and 167 at room temperature, and 115 and 251 at 4 K (Samara and Peercy). So it probably turns polar too readily with strain or dopants. In PBEsol even the stress-free crystal distorts, by its vibration at (½, ½, ¼), which the real one doesn't."], "members": [{"note": "By formal charges, its ions' shifts give a polarisation in µC/cm² of 6.5 in r²SCAN+rVV10, 7.4 in PBEsol and 5.5 in the LDA. Its own record lists a doubt.", "r²SCAN+rVV10": 9.7, "PBEsol": 12.7, "LDA": 9.7}, {"note": "By formal charges, its ions' shifts give a polarisation in µC/cm² of 25.8 in r²SCAN+rVV10, 28.5 in PBEsol and 29.9 in the LDA. Its own record lists a doubt.", "r²SCAN+rVV10": 14.5, "PBEsol": 10.0, "LDA": 13.4}]}, {"quantity": "the permittivity between fields of ±1 MV/cm normal to the film", "methods_and_checks": ["DFT in VASP at 0 K, in small ordered cells, from structures that the learned potential PET-MAD proposed. Each functional has its own relaxations. Of the checks against measurements that bear on such cells, r²SCAN+rVV10 passed none and missed 1, as the members' records say. A doped cell is one arrangement in one shape of cell, either of which can decide the sign of a change."], "members": [{"note": "Its own record lists a doubt.", "r²SCAN+rVV10": 114.0, "PBEsol": 104.0, "LDA": 106.0}, {"note": "Its own record lists a doubt.", "r²SCAN+rVV10": 71.5, "PBEsol": 84.4, "LDA": 71.6}]}, {"quantity": "the gap, in eV", "methods_and_checks": ["DFT in VASP at 0 K, in small ordered cells, from structures that the learned potential PET-MAD proposed. Each functional has its own relaxations, but for the hybrids and any G₀W₀, which are on the r²SCAN+rVV10 structures. Of the checks against measurements that bear on such cells, HSE06 passed 1 and missed none, as the members' records say. A doped cell is one arrangement in one shape of cell, either of which can decide the sign of a change."], "members": [{"note": "Its own record lists a doubt.", "r²SCAN+rVV10": 2.45, "PBEsol": 2.17, "LDA": 2.06, "HSE06": 3.7, "dielectric-dependent hybrid": 3.5}, {"note": "Its own record lists a doubt.", "r²SCAN+rVV10": 2.35, "PBEsol": 1.94, "LDA": 1.92, "HSE06": 3.59, "dielectric-dependent hybrid": 3.39}]}]}